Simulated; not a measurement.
{"formula": "CuMnIrS4", "space_group": "Imma", "property": "orbital make-up of the electronic states", "method": {"name": "r²SCAN, with Löwdin's projections of the states", "program": "our DFT code", "known_error": "In our tests on 61 crystals, our DFT code and VASP agreed within 0.05 eV on a centre and 1 point on a share nine times in ten, but another choice of orbitals often changes a share by 10 to 60% of itself, and typically moves a centre by 0.1 eV, or by 0.3 for an early metal's d and 0.7 for a metal's p."}, "notes": ["Our DFT code projects the states on free atoms' orbitals, made orthogonal by Löwdin's method, and our own script averages over energy, so counts and shares are approximate.", "A shell's centre is the mean energy of the middle 80% of its filled states, over all its element's atoms, and its marks are the means around their 10% and 90% points. Its count includes its share of the bonds, so a formally empty shell has one too.", "Energies are from the Fermi level, and states are counted down to −12 eV, or −17 for S 3p. A shell may have gaps between its marks, so its centre is a mean and needn't be a level. Weight in a distant band can pull a mark far out, and the centre too.", "Densities of states are of both spins, and are converged to about 5%, except beside narrow peaks and in dips. Those at the Fermi level are averaged over about 0.1 eV, so beside a steep edge they take in its tail.", "The rest of the states lies in shells that aren't named, such as most elements' outer s, or in no orbital, as between the atoms. Most metals' empty p shells aren't projected on, so their neighbours' counts and shares take in part of that weight.", "These states are calculated without spin–orbit coupling, which would split Ir 5d.", "The remaining notes are on the crystal's structure and ground state.", "Without a U, r²SCAN can turn an insulating sulfide or selenide with moments into a metal, as r²SCAN did GaV₄S₈ in our tests, though most such metals had no gap in HSE06 either.", "r²SCAN can give a metal moments that are too large, or that the real one lacks, and can choose the wrong order."], "structure": {"cell": {"a": 6.867, "b": 7.08, "c": 9.767}, "sites": [["Cu", "4e", 0, 0.25, 0.628], ["Mn", "4c", 0.25, 0.25, 0.25], ["Ir", "4a", 0, 0, 0], ["S", "8h", 0, 0.0171, 0.243], ["S", "8i", 0.2298, 0.25, 0.0068]], "relaxed_in": "r²SCAN", "starting_structure": "a calculated one from the Alexandria database"}, "values": {"filled_shells": {"Cu 3d": {"electrons_per_atom": 9.6, "centre_eV": -2.43, "lower_mark_eV": -4.3, "upper_mark_eV": -1.2}, "Mn 3d": {"electrons_per_atom": 5.3, "centre_eV": -3.76, "lower_mark_eV": -5.5, "upper_mark_eV": -1.8}, "Ir 5d": {"electrons_per_atom": 7.5, "centre_eV": -3.07, "lower_mark_eV": -6.0, "upper_mark_eV": -0.7}, "S 3p": {"electrons_per_atom": 4.6, "centre_eV": -4.18, "lower_mark_eV": -6.5, "upper_mark_eV": -1.1}}, "states_at_the_fermi_level_per_eV_per_atom": 0.2, "mean_states_per_eV_per_atom_in_ranges_from_the_fermi_level": {"−1.5 to 0 eV": 0.63, "−0.3 to 0 eV": 0.46, "0 to 0.3 eV": 0.17, "0 to 1.5 eV": 0.38}, "shares_at_the_fermi_level_percent": {"S 3p": 49, "Ir 5d": 20, "Mn 3d": 14, "Cu 3d": 12, "the rest": 5}, "states_at_the_fermi_level_per_eV_per_atom_of_its_element": {"Cu 3d": 0.17, "Mn 3d": 0.2, "Ir 5d": 0.28, "S 3p": 0.17}}, "ground_state": {"method": "r²SCAN", "program": "our DFT code", "energy_above_hull_meV_per_atom": 0, "magnetic_order": "ferromagnetic"}, "notes_on_the_results": {"notes": ["Within 1.5 eV of the Fermi level the density of states, per eV and atom and averaged over about 0.1 eV, is highest (1.11) at the lower end of that range. Within 1.5 eV of the Fermi level it is lowest (0.17) at +0.10 eV."]}, "run_times": {"this_property": ["Our DFT code, r²SCAN single point with density of states (14 atoms, 7×7×7 k-mesh, 12×12×12 k-mesh for the density of states, spin-polarised): 87 s on 16 vCPUs (AMD EPYC)."]}}